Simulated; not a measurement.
{"formula": "Yb5Si3", "space_group": "P6_3/mcm", "property": "magnetic ground state among collinear orders", "method": {"name": "r²SCAN", "program": "dft", "known_error": "On compounds of Ce, Yb and the actinides in our tests, it told rightly whether a magnet has a net moment or is an antiferromagnet in 29 of 41, and gave moments to 30 of 43 that have no magnetic order. Its competing phases and elements may have used any of our builds. Put on one zero, their energies agreed within 0.13 meV per atom in nine of ten, but about one magnetic run in fifty ended in another state."}, "notes": ["The moments are spins alone, and a site's is that within a sphere whose radius is about 0.4 of its atom's shortest bond.", "A label such as Yb1 counts that element's sites, in the structure's order.", "The values with spin–orbit coupling rest on a further run, with no atom moved and the spins started along c. All the others leave it out.", "A real form can lie above another if it is made at high pressure or temperature. DFT can also misrank two forms, as r²SCAN puts rutile above anatase, and hcp Co above bcc.", "r²SCAN binds trivalent Yb too weakly, by about 0.6 eV for each Yb atom beyond its usual error, and divalent YbCl₂ by 0.4, in our tests against measurement. It also puts Yb's filled 4f levels too high, which narrows the gap of a compound of divalent Yb or closes it."], "caution": "Some of these results are doubtful; see the notes after them.", "structure": {"cell": {"a": 8.499, "c": 6.45}, "sites": [["Yb", "4d", "1/3", "2/3", 0], ["Yb", "6g", 0.2737, 0, 0.25], ["Si", "6g", 0.6213, 0, 0.25]], "relaxed_in": "r²SCAN", "starting_structure": "a calculated one from the Materials Project"}, "values": {"magnetic_order": "ferrimagnetic", "kind_of_order_is_decided_in_this_method": false, "net_moment_μB_per_formula_unit": 1.4, "magnetisation_T": 0.081, "site_moments_μB": {"Yb1": 0.33, "Yb2": [0.35, -0.34]}, "spin_polarisation_at_fermi_level_percent": -73, "with_spin_orbit": {"sizes_of_spin_moments_μB": {"Yb": 0.21}, "net_spin_moment_μB_per_formula_unit": 0.92}, "without_it_on_the_same_k_points": {"sizes_of_spin_moments_μB": {"Yb": 0.33}, "net_spin_moment_μB_per_formula_unit": 1.36}, "list_of_orders": [{"order": "parallel spins", "energy_meV_per_magnetic_atom": -3.0}, {"order": "the ground state's order (spins opposed in 1/6 of the Yb1–Yb2 pairs at 3.51 Å and 1/3 of the Yb2–Yb2 pairs at 3.97 Å)", "energy_meV_per_magnetic_atom": -2.0}, {"order": "spins opposed in 1/3 of the Yb1–Yb2 pairs at 3.51 Å and none of the Yb2–Yb2 pairs at 3.97 Å", "energy_meV_per_magnetic_atom": -0.7}]}, "ground_state": {"method": "r²SCAN", "program": "dft", "energy_above_hull_meV_per_atom": 54}, "notes_on_the_results": {"notes": ["By their coarse meshes of k-points, the list's energies can be several meV off.", "The polarisation is averaged over about 0.1 eV, and is negative since it favours the minority spin.", "The crystal lies 54 meV per atom above another structure of this formula, one built by analogy with a form of Ca₅Si₃, in space group I4/mcm.", "The magnetic order is undecided, since the lowest states are too close to rank with confidence. One of them has a net moment of 0.7 μB per formula unit, and the values are for another. Spins are parallel out to 3.23 Å, and opposed in 1/6 of the Yb1–Yb2 pairs at 3.51 Å and in 1/3 of the Yb2–Yb2 pairs at 3.98 Å. DFT often gives a metal weak moments that the real one lacks, so this one's may not be real.", "This is the lowest state found from 12 collinear starts. The list's distances and energies, per Yb, are from rougher runs with fewer k-points, on the structure relaxed from parallel spins. With the two compared states relaxed and with the full k-points, this state lies 1.7 meV per Yb below the state that is the list's zero. The list leaves out further states, from −0.6 up.", "Spin–orbit coupling takes the ground state's density of states at the Fermi level from 2.70 to 4.82 per eV per atom. So large a change may come from a sharp peak, and is then unreliable."]}}